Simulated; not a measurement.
{"formula": "NaSmP2S6", "space_group": "P2_1/c", "property": "an insulator's quasiparticle gap, as photoemission measures it", "method": {"name": "a repeat of G₀W₀, starting from the crystal as relaxed in r²SCAN", "program": "Our DFT code for the ground state", "settings": {"start": "r²SCAN"}, "as_run": ["VASP couldn't repeat G₀W₀ from r²SCAN. VASP has no PAW file for GW of Sm."], "the_first_calculation_in_general": "One step of many-body perturbation theory corrects a starting functional's band edges for screened exchange and correlation. Excitons, phonons and spin–orbit coupling, which usually lower absorption edges, are left out. Started from r²SCAN it averaged 0.1 eV above 24 simple solids' measured gaps, and started from HSE06 0.3, scattering by 0.2. From r²SCAN, shallow filled d levels left gaps too narrow, by 1.4 eV in CuCl and 0.5 in ZnO, probably partly because our basis is incomplete. Our DFT code calculates the quasiparticle levels. Our own scripts extrapolate them in plane waves and k-points, interpolate the corrections onto the crystal's denser bands, and for heavy atoms may estimate spin–orbit coupling from its effect in r²SCAN.", "caveats": ["Our PAW files hold the 4f electrons of Sm in the core, as those of a trivalent ion, so its 4f moments and levels are left out unless a method treats that shell by name."]}, "values": {}, "structure": {"cell": {"a": 11.722, "b": 7.356, "c": 11.123, "beta": 111.6}, "sites": [["Na", "4e", 0.1425, 0.1114, 0.3764], ["Sm", "4e", 0.3473, 0.611, 0.5898], ["P", "4e", 0.1926, 0.6147, 0.2456], ["P", "4e", 0.3243, 0.1031, 0.7484], ["S", "4e", 0.0869, 0.5056, 0.3316], ["S", "4e", 0.1215, 0.6991, 0.0607], ["S", "4e", 0.2189, 0.2037, 0.131], ["S", "4e", 0.3049, 0.6863, 0.8523], ["S", "4e", 0.4065, 0.1866, 0.9348], ["S", "4e", 0.4492, 0.5207, 0.1868]], "relaxed_in": "r²SCAN", "starting_structure": "a measured one from the Crystallography Open Database"}, "notes_on_the_results": {"notes": ["VASP couldn't repeat G₀W₀ from r²SCAN. VASP has no PAW file for GW of Sm."]}}